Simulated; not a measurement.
{"material": "amorphous SiO₂/largely crystalline HfO₂ with an oxide layer of 75% Sr and 25% Y", "family": "dipole layers between amorphous silica and largely crystalline hafnia", "design": {"dopant": "Y", "codopant": "Sr", "share": 75}, "added_cations_1e14_per_cm2": {"Sr": 5.44, "Y": 1.81}, "method": "Learned potentials made this structure. NEP89 quenched the two films, and PET-MAD relaxed them, and then, with every mass set to 25 u, melted the middle of the stack at 5000 K, held it at 3200 K for 4.5 ps, cooled it to 1400 K in 9 ps and then to 100 K, and relaxed it. r²SCAN at 500 eV (PAW, Γ point, dipole correction) then relaxed it for up to 12 steps, towards 0.12 eV/Å. Atoms tagged 0 stayed where the potentials put them, and those tagged 2 moved as one body. The undoped stacks' and crystalline oxides' values were calculated beforehand in the DFT code, with the same PAW files. A threshold shift is the vacuum step of a blank, which is the same stack with a layer of HfO₂, less this stack's.", "check_against_measurements": "This method missed its check: for six elements, differences between mean shifts were 0.32 V off, where 0.25 was allowed and predicting no change gives 0.44. That supports a large change's direction, and not its size. The other quantities are unchecked. Measured with Sr alone, in other stacks: the most negative of five caps of unknown dose (Kirsch et al., Applied Physics Letters, 2008), whose shifts were 0.25 to 0.6 V in size (Sivasubramani et al., VLSI Symposium 2007). Measured with Y alone, in other stacks: −0.14 V for 0.1 nm of its oxide, and −0.22 V for 0.7 nm (Zheng et al., IEEE Transactions on Electron Devices, 2022).", "limits": "There is no silicon channel, gate metal or fixed charge, and the layer was put at the interface by hand. The potentials have no explicit long-range electrostatics. PET-MAD's energies favour large dipoles more than r²SCAN's do, so it probably exaggerates differences between layers. The slab's free faces can set its gap. The melt's height is fixed by an assumed volume for each oxide, which the added thickness mostly repeats.", "note": "This is one small glass. Its step scatters from glass to glass by 0.6 to 1.2 V, depending on the layer, so only the mean of many is a prediction. A state's shares are as the DFT code divides it among the atoms, and another division would give other shares.", "zero_of_the_shifts": "The blank only adds HfO₂ to HfO₂, which should shift nothing, yet its vacuum step lies 0.26 ± 0.05 V from that of the stack with no layer, for an unknown cause. So the zero of these shifts is unsure by about that much, and those from the blank were mostly more negative than the measured ones.", "threshold_shift_of_all_cells_V": {"mean": -1.021, "standard_error": 0.069, "cells": 126, "mean_from_the_stack_with_no_layer": -0.76}, "r2SCAN": {"vacuum_step_hafnia_less_silica_eV": -0.705, "slab_gap_eV": 3.794, "highest_filled_state_shares": {"O": 0.94, "Si": 0.02, "Hf": 0.01, "Sr": 0.02, "Y": 0.01}, "lowest_empty_state_shares": {"O": 0.39, "Si": 0.0, "Hf": 0.6, "Sr": 0.0, "Y": 0.0}, "threshold_shift_V": -0.294, "largest_force_left_eV_per_angstrom": 0.245, "dopants": {"Sr": {"effective_coordination_number": 5.19, "oxygen_bond_angstrom": 2.542, "share_of_its_oxygens_on_Si": 0.75, "share_of_its_oxygens_on_Hf": 0.42}, "Y": {"effective_coordination_number": 5.18, "oxygen_bond_angstrom": 2.235, "share_of_its_oxygens_on_Si": 0.27, "share_of_its_oxygens_on_Hf": 0.64}}, "Si_O_Si_bridges": 40, "oxygens_on_one_Si": 16, "O_O_bonds": 0}, "structure_from_the_learned_potentials": {"cell_angstrom": [10.5, 10.5, 29.0], "elements": "O O Si Si Si Si O Si O O O Si O O O O O O O O Si Si Si Si O O O O O O O Si O O O O O O Si O Si O O O Si Si Si Si O O Si Si Si O O O Si O O O O O O Si Si Si O O O O O O Hf O O O Hf O Hf O O Hf Hf O Hf O O O O Hf O Hf Hf O O O O O O O O O O O O O O O O Hf O O Hf Hf O Hf O O O O Hf Hf Hf O Hf Hf Hf Hf O O O O O O Hf O O O O Hf Hf O O Hf Sr O O Sr Sr Y O Sr Sr O Y O O O O Sr O", "tags": "01000011111001110101001001000010001001101101101111101111101100010011000011211122222122212221112211222121211111121222211212121221121122211211212111111111111111111", "positions_angstrom": [[1.488, 1.186, 6.861], [3.626, 1.337, 9.919], [5.208, 3.607, 6.205], [2.001, 6.512, 8.426], [0.108, 1.765, 7.555], [2.524, 10.424, 6.635], [9.559, 0.86, 11.721], [5.237, 2.683, 16.252], [3.062, 5.72, 11.969], [3.722, 0.505, 12.397], [4.003, 2.796, 15.204], [10.142, 4.735, 7.855], [2.964, 9.984, 8.154], [2.529, 2.791, 19.685], [5.264, 9.617, 9.804], [4.843, 2.412, 17.833], [0.076, 7.246, 5.062], [7.225, 1.388, 12.893], [6.92, 10.474, 6.074], [8.453, 3.061, 11.366], [5.449, 0.636, 6.408], [6.545, 5.991, 6.347], [4.304, 4.691, 11.647], [3.738, 6.014, 6.07], [5.057, 3.62, 7.821], [8.317, 5.673, 11.27], [7.717, 6.801, 5.591], [5.443, 2.107, 5.728], [2.614, 6.814, 5.237], [1.752, 9.341, 5.703], [2.163, 7.144, 9.881], [5.653, 4.68, 8.885], [9.348, 0.839, 7.046], [1.266, 7.563, 7.43], [7.539, 8.552, 10.541], [9.539, 5.99, 7.035], [3.376, 6.123, 7.655], [3.452, 8.337, 11.895], [8.202, 4.348, 10.408], [9.103, 8.836, 6.176], [4.06, 9.492, 12.908], [0.182, 1.41, 9.186], [10.342, 3.314, 7.075], [0.562, 9.661, 10.999], [2.676, 3.764, 15.285], [9.23, 7.217, 5.991], [3.163, 1.688, 11.446], [8.046, 1.48, 11.534], [4.604, 5.119, 10.044], [9.248, 4.462, 9.155], [0.374, 0.744, 10.708], [4.172, 0.146, 9.033], [2.394, 7.141, 11.528], [6.802, 3.937, 9.72], [1.5, 3.351, 14.283], [0.941, 7.216, 12.197], [2.152, 9.072, 15.415], [7.96, 9.428, 8.271], [1.543, 1.634, 11.417], [7.378, 0.738, 10.241], [6.523, 4.466, 5.779], [3.907, 4.44, 5.642], [3.986, 0.092, 5.888], [6.968, 9.736, 9.671], [1.427, 7.761, 5.813], [8.323, 10.082, 6.844], [5.561, 4.944, 12.598], [5.628, 9.268, 13.154], [5.176, 6.732, 5.88], [1.083, 5.178, 8.466], [6.45, 5.825, 7.997], [5.37, 0.556, 8.027], [7.345, 1.671, 19.83], [9.265, 4.128, 15.644], [7.523, 4.26, 22.116], [0.284, 8.481, 18.218], [5.976, 9.585, 18.038], [9.228, 5.758, 20.134], [7.524, 8.041, 23.495], [0.528, 6.794, 21.914], [4.023, 4.266, 22.126], [5.774, 5.376, 22.4], [4.021, 8.044, 23.501], [1.756, 10.428, 16.198], [5.774, 0.132, 22.408], [0.523, 4.265, 22.125], [9.273, 1.495, 23.888], [5.635, 2.853, 20.128], [2.272, 1.5, 23.895], [4.023, 2.796, 23.519], [5.773, 1.497, 23.886], [0.479, 7.05, 19.727], [7.569, 6.943, 19.751], [6.342, 1.716, 15.594], [2.273, 9.192, 23.932], [2.273, 3.944, 23.939], [5.856, 4.207, 16.443], [0.42, 0.49, 18.306], [9.27, 3.94, 23.937], [0.526, 9.519, 22.116], [4.016, 1.547, 21.932], [6.012, 9.133, 16.183], [2.272, 6.75, 23.879], [4.021, 10.406, 18.279], [7.522, 1.542, 21.93], [0.148, 3.294, 18.819], [7.702, 3.211, 18.649], [5.334, 7.925, 19.029], [5.815, 5.655, 20.288], [5.901, 4.254, 18.603], [7.597, 0.407, 18.253], [4.011, 6.795, 21.915], [9.261, 9.654, 18.821], [0.525, 8.042, 23.5], [5.775, 9.188, 23.927], [2.273, 0.138, 22.413], [7.523, 9.515, 22.109], [7.73, 8.411, 18.346], [9.303, 0.034, 14.505], [4.021, 9.519, 22.116], [2.082, 9.617, 18.151], [0.523, 2.795, 23.52], [4.108, 1.462, 19.671], [9.274, 6.745, 23.867], [0.716, 1.71, 19.844], [9.273, 5.376, 22.399], [2.273, 5.382, 22.404], [3.938, 6.765, 19.83], [5.809, 0.278, 20.222], [5.776, 3.942, 23.938], [2.951, 5.354, 15.216], [2.282, 0.321, 20.207], [5.771, 6.748, 23.866], [0.525, 1.547, 21.933], [7.523, 2.793, 23.516], [9.315, 8.303, 20.288], [9.261, 0.706, 20.283], [9.272, 9.185, 23.925], [2.732, 8.211, 16.689], [10.202, 9.342, 13.213], [9.275, 0.132, 22.409], [2.406, 8.053, 19.547], [7.521, 6.788, 21.912], [1.972, 4.372, 18.508], [0.654, 5.71, 14.212], [8.777, 8.167, 13.011], [7.269, 5.756, 18.152], [0.202, 1.87, 15.722], [6.59, 7.212, 12.148], [9.163, 4.618, 17.713], [3.952, 5.323, 18.361], [9.689, 7.545, 10.449], [4.628, 6.692, 16.239], [3.738, 3.158, 11.757], [7.023, 10.38, 14.545], [0.594, 5.806, 18.113], [2.144, 5.601, 20.292], [2.068, 3.415, 16.792], [3.34, 9.271, 14.339], [7.262, 3.616, 14.059], [0.89, 8.43, 14.614]]}, "structure_after_r2SCAN": {"cell_angstrom": [10.5, 10.5, 29.0], "elements": "O O Si Si Si Si O Si O O O Si O O O O O O O O Si Si Si Si O O O O O O O Si O O O O O O Si O Si O O O Si Si Si Si O O Si Si Si O O O Si O O O O O O Si Si Si O O O O O O Hf O O O Hf O Hf O O Hf Hf O Hf O O O O Hf O Hf Hf O O O O O O O O O O O O O O O O Hf O O Hf Hf O Hf O O O O Hf Hf Hf O Hf Hf Hf Hf O O O O O O Hf O O O O Hf Hf O O Hf Sr O O Sr Sr Y O Sr Sr O Y O O O O Sr O", "tags": "01000011111001110101001001000010001001101101101111101111101100010011000011211122222122212221112211222121211111121222211212121221121122211211212111111111111111111", "positions_angstrom": [[1.488, 1.186, 6.861], [3.581, 1.337, 9.891], [5.208, 3.607, 6.205], [2.001, 6.512, 8.426], [0.108, 1.765, 7.555], [2.524, 10.424, 6.635], [9.409, 1.043, 11.687], [4.638, 3.205, 15.825], [2.96, 5.787, 11.853], [3.607, 0.611, 12.377], [3.428, 3.336, 14.759], [10.142, 4.735, 7.855], [2.964, 9.984, 8.154], [1.939, 3.335, 19.25], [5.333, 9.68, 9.838], [4.221, 2.972, 17.404], [0.076, 7.246, 5.062], [6.927, 1.614, 12.632], [6.92, 10.474, 6.074], [8.447, 3.291, 11.392], [5.449, 0.636, 6.408], [6.545, 5.991, 6.347], [4.202, 4.795, 11.548], [3.738, 6.014, 6.07], [5.057, 3.62, 7.821], [8.189, 5.925, 10.998], [7.717, 6.801, 5.591], [5.443, 2.107, 5.728], [2.614, 6.814, 5.237], [1.752, 9.341, 5.703], [2.12, 7.235, 9.816], [5.653, 4.68, 8.885], [9.348, 0.839, 7.046], [1.266, 7.563, 7.43], [7.748, 9.026, 10.76], [9.539, 5.99, 7.035], [3.376, 6.123, 7.655], [3.236, 8.434, 11.771], [8.166, 4.492, 10.343], [9.103, 8.836, 6.176], [3.832, 9.553, 12.799], [0.13, 1.473, 9.177], [10.342, 3.314, 7.075], [0.343, 9.77, 10.984], [2.078, 4.274, 14.867], [9.23, 7.217, 5.991], [3.08, 1.776, 11.385], [7.926, 1.726, 11.411], [4.56, 5.174, 9.96], [9.221, 4.45, 9.116], [0.26, 0.851, 10.709], [4.172, 0.146, 9.033], [2.23, 7.175, 11.467], [6.775, 3.934, 9.73], [0.899, 3.819, 13.896], [0.74, 7.19, 11.99], [1.759, 9.43, 15.158], [7.96, 9.428, 8.271], [1.462, 1.719, 11.378], [7.374, 1.032, 10.022], [6.523, 4.466, 5.779], [3.907, 4.44, 5.642], [3.986, 0.092, 5.888], [7.03, 9.946, 9.676], [1.427, 7.761, 5.813], [8.323, 10.082, 6.844], [5.442, 5.157, 12.481], [5.39, 9.302, 13.064], [5.176, 6.732, 5.88], [1.083, 5.178, 8.466], [6.45, 5.825, 7.997], [5.37, 0.556, 8.027], [6.764, 2.21, 19.404], [8.777, 4.532, 15.359], [6.923, 4.799, 21.679], [-0.274, 9.029, 17.825], [5.384, 10.115, 17.75], [8.639, 6.291, 19.697], [6.924, 8.58, 23.058], [-0.071, 7.333, 21.476], [3.424, 4.804, 21.688], [5.174, 5.915, 21.962], [3.422, 8.582, 23.064], [1.385, 10.868, 15.789], [5.174, 0.671, 21.97], [-0.076, 4.804, 21.688], [8.673, 2.034, 23.451], [5.044, 3.392, 19.693], [1.673, 2.038, 23.458], [3.423, 3.334, 23.082], [5.174, 2.036, 23.448], [-0.11, 7.58, 19.305], [6.944, 7.499, 19.322], [5.717, 2.166, 15.227], [1.674, 9.731, 23.495], [1.674, 4.483, 23.501], [5.33, 4.697, 16.008], [-0.145, 1.055, 17.835], [8.67, 4.479, 23.5], [-0.074, 10.058, 21.678], [3.416, 2.085, 21.495], [5.369, 9.592, 15.921], [1.672, 7.288, 23.442], [3.453, 10.95, 17.916], [6.922, 2.081, 21.493], [-0.418, 3.861, 18.433], [7.116, 3.761, 18.257], [4.853, 8.505, 18.862], [5.209, 6.155, 19.858], [5.306, 4.795, 18.175], [6.997, 0.949, 17.823], [3.412, 7.334, 21.478], [8.684, 10.18, 18.39], [-0.074, 8.581, 23.063], [5.176, 9.727, 23.49], [1.674, 0.677, 21.976], [6.924, 10.054, 21.672], [7.164, 8.948, 17.92], [8.696, 0.201, 14.351], [3.422, 10.058, 21.678], [1.527, 10.156, 17.822], [-0.076, 3.334, 23.083], [3.516, 2.036, 19.251], [8.675, 7.284, 23.43], [0.12, 2.255, 19.408], [8.674, 5.914, 21.962], [1.673, 5.921, 21.967], [3.351, 7.31, 19.404], [5.23, 0.833, 19.8], [5.177, 4.48, 23.501], [2.332, 5.863, 14.845], [1.672, 0.864, 19.774], [5.172, 7.287, 23.429], [-0.075, 2.086, 21.496], [6.924, 3.332, 23.079], [8.725, 8.847, 19.863], [8.681, 1.241, 19.838], [8.672, 9.724, 23.488], [2.21, 8.628, 16.505], [9.628, 9.542, 13.067], [8.675, 0.671, 21.971], [1.82, 8.608, 19.218], [6.922, 7.327, 21.474], [1.411, 4.92, 18.063], [-0.103, 6.181, 14.049], [8.585, 7.992, 13.159], [6.662, 6.309, 17.727], [-0.251, 2.289, 15.394], [6.503, 7.408, 11.987], [8.586, 5.153, 17.382], [3.386, 5.891, 17.91], [9.704, 7.7, 10.178], [4.114, 7.182, 15.691], [3.687, 3.242, 11.647], [6.473, 10.756, 14.385], [0.027, 6.354, 17.673], [1.566, 6.131, 19.851], [1.511, 3.888, 16.39], [3.064, 9.303, 14.198], [6.954, 3.884, 13.871], [0.512, 8.851, 14.306]]}, "run_times": ["melt and quench of 2 cells with the learned potential PET-MAD, 64 runs (161 atoms): 2,506 to 7,075 s each on 4 vCPUs (AMD EPYC, Intel Xeon).", "r²SCAN relaxation, 128 runs (161 atoms): 135 to 1,122 s each on 16 vCPUs (AMD EPYC, Intel Xeon).", "HSE06 single point, 4 runs (161 atoms): 545 to 1,214 s each on 16 vCPUs (AMD EPYC, Intel Xeon)."]}